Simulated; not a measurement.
{"formula": "TlAg2AuBr6", "space_group": "P1", "property": "electric field gradients and quadrupole couplings", "method": {"name": "r²SCAN+rVV10", "program": "dft", "known_error": "These runs use's own PAW data, which differ from the ground state's."}, "notes": ["The gradients are for atoms at rest. Vzz is the tensor's principal value of largest size. A coupling is the size of eQVzz/h, for the isotope's tabulated quadrupole moment Q (Stone, IAEA, INDC(NDS)-0833, 2021). A site's number counts its element's sites in the structure's order.", "Spin–orbit coupling is left out, which can move the gradients at and beside Tl and Au. In our tests it moved some heavy elements' by next to nothing, and Bi's in Bi₂Se₃ by over half.", "We haven't compared a gradient at Tl with measurement, so the known error doesn't cover it.", "The remaining notes are on the crystal's structure and ground state.", "r²SCAN+rVV10 puts Cu's and Ag's filled d levels too high, so such a compound's gap is typically 1 to 2 eV too narrow, and can close."], "caution": "Some of these results are doubtful; see the notes after them.", "values": {"sites": {"Tl": {"Vzz_1e21_V_per_m2": 9.66, "asymmetry": 0.86}, "Ag1": {"Vzz_1e21_V_per_m2": -8.24, "asymmetry": 0.91}, "Ag2": {"Vzz_1e21_V_per_m2": 9.6, "asymmetry": 0.27}, "Au": {"Vzz_1e21_V_per_m2": -3.52, "asymmetry": 0.47, "Vzz_axis": "at 82° to its shortest bond (to Br)", "isotope": "197Au", "quadrupole_coupling_size_MHz": 46.5, "highest_NQR_line_MHz": 24.1}, "Br1": {"Vzz_1e21_V_per_m2": 50.7, "asymmetry": 0.51, "isotope": "79Br", "quadrupole_coupling_size_MHz": 379, "highest_NQR_line_MHz": 197}, "Br2": {"Vzz_1e21_V_per_m2": 56.1, "asymmetry": 0.26, "isotope": "79Br", "quadrupole_coupling_size_MHz": 419, "highest_NQR_line_MHz": 212}, "Br3": {"Vzz_1e21_V_per_m2": 16.2, "asymmetry": 0.25, "isotope": "79Br", "quadrupole_coupling_size_MHz": 121, "highest_NQR_line_MHz": 61.2}, "Br4": {"Vzz_1e21_V_per_m2": 15.1, "asymmetry": 0.54, "isotope": "79Br", "quadrupole_coupling_size_MHz": 113, "highest_NQR_line_MHz": 59.0}, "Br5": {"Vzz_1e21_V_per_m2": 48.4, "asymmetry": 0.24, "isotope": "79Br", "quadrupole_coupling_size_MHz": 361, "highest_NQR_line_MHz": 182}, "Br6": {"Vzz_1e21_V_per_m2": 49.4, "asymmetry": 0.63, "isotope": "79Br", "quadrupole_coupling_size_MHz": 369, "highest_NQR_line_MHz": 196}}}, "structure": {"cell": {"a": 6.629, "b": 6.973, "c": 7.764, "alpha": 85.19, "beta": 71.78, "gamma": 63.3}, "sites": [["Tl", "1a", 0, 0, 0], ["Ag", "1a", 0.5631, 0.3058, 0.8061], ["Ag", "1a", 0.5033, 0.7463, 0.237], ["Au", "1a", 0.949, 0.6218, 0.5512], ["Br", "1a", 0.1499, 0.837, 0.578], ["Br", "1a", 0.1595, 0.346, 0.7348], ["Br", "1a", 0.5476, 0.9184, 0.9164], ["Br", "1a", 0.4411, 0.4239, 0.1497], ["Br", "1a", 0.7081, 0.9125, 0.3897], ["Br", "1a", 0.7838, 0.3916, 0.4874]], "relaxed_in": "r²SCAN+rVV10", "starting_structure": "a calculated one from the Alexandria database"}, "ground_state": {"method": "r²SCAN+rVV10", "program": "dft", "energy_above_hull_meV_per_atom": 71, "magnetic_order": "none"}, "notes_on_the_results": {"notes": ["By Löwdin's projections in the DFT code, Au's d orbitals hold 9.39 electrons, and dxy + dx²−y² − (dxz + dyz)/2 − dz² is −0.47, with z along the axis of Vzz. These counts move charge from anions to cations, so they compare only between sites with like neighbours, and to about 0.03 electron. A positive imbalance makes Vzz more positive, but uneven p orbitals, which aren't counted, often outweigh it.", "The gradient at Au is less sure than the known error says. Those of linear gold(I) were 11 to 38% too small, and those of square-planar gold(III) up to 1.9 mm/s off, most of all where the measured one is near zero.", "Where the asymmetry is near 1, Vzz's sign and axis say little.", "The remaining notes are on the crystal's structure and ground state.", "The crystal's relaxation moved far from the starting structure."]}, "run_times": {"this_property": ["r²SCAN+rVV10 single point with electric field gradients (10 atoms, 140 k-points): 83 s on 4 vCPUs (Intel Xeon).", "r²SCAN+rVV10 single point (10 atoms, 140 k-points): 56 s on 16 vCPUs (Intel Xeon).", "Together these used 20 vCPU-minutes."]}}